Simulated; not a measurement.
{"formula": "Na4MoO5", "space_group": "I4", "property": "band gap", "method": {"name": "HSE06, without phonons or spin–orbit coupling, but for the values that name the coupling", "program": "dft"}, "notes": ["Coordinates of k are in the reciprocal axes of the conventional cell."], "caution": "The crystal's structure or ground state is in some doubt; see the notes after the results.", "values": {"band_gap_eV": 4.41, "gap_type": "direct", "valence_top_at": "zone-boundary point k = (1, 0, 0)", "conduction_bottom_at": "zone-boundary point k = (1, 0, 0)", "least_direct_gap_eV": 4.41, "band_gap_with_spin_orbit_eV": 4.38}, "structure": {"cell": {"a": 7.124, "c": 4.882}, "sites": [["Na", "8c", 0.094, 0.304, 0], ["Mo", "2a", 0, 0, 0.4471], ["O", "2a", 0, 0, 0.0795], ["O", "8c", 0.0797, 0.2473, 0.5242]], "relaxed_in": "r²SCAN", "starting_structure": "a calculated one from the Alexandria database"}, "ground_state": {"method": "r²SCAN", "program": "dft", "energy_above_hull_meV_per_atom": 6, "band_gap_eV": 3.3, "magnetic_order": "none"}, "notes_on_the_results": {"notes": ["The conduction bands are as low at a point near k = (0.85, 0.03, 0), to within 0.01 eV.", "The gap with spin–orbit coupling is HSE06's, less the 0.03 eV that the coupling takes from the gap in r²SCAN on this structure.", "The remaining notes are on the crystal's structure and ground state.", "The crystal lies 6 meV per atom above another structure of this formula, in space group P-1."], "on_the_method": {"known_error": "In our tests on 35 oxides of early transition metals to which it gave over 4 eV, HSE06's gap was always wider than the measured one, mostly an edge of absorption, by 1.0 eV on average."}}, "run_times": {"this_property": ["HSE06 single point with band energies (10 atoms, 45 k-points, bands at 6 k-points): 12 s on 16 vCPUs (Intel Xeon).", "r²SCAN+SOC single point with band energies (10 atoms, 96 k-points, with a search for the band edges over many further k-points): 22 s on 16 vCPUs (Intel Xeon).", "Together these used 9.1 vCPU-minutes.", "Of these, the runs added for a study of the band edges with spin–orbit coupling (methods run: r²SCAN+SOC) used 5.9 vCPU-minutes.", "A calculation may also rest on runs that weren't added for it."]}}